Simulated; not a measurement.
{"formula": "Sc3PtGa2AlGe2", "space_group": "Amm2", "property": "optical response and colour of a metal", "method": {"name": "r²SCAN", "program": "dft", "known_error": "In our tests on 21 metals, its reflectance near 633 nm missed the measured one by 4 percentage points in the median, but by 19 to 28 in copper, TiN and AuAl₂, and in an earlier test by 38 in VN."}, "notes": ["The spectrum is that of independent particles, without local fields or spin–orbit coupling. The free electrons' damping isn't calculated, but taken as 0.1 eV. The transitions between bands are smeared by 0.1 eV, and their lifetimes, which would smooth peaks and dips, are left out.", "A reflectance is a flat surface's at normal incidence, and the colour is that of its mirror reflection in daylight. They and ε are means over polarisations. The film is free-standing and has that mean ε, and the sunlight is AM1.5G. The sphere is far smaller than the wavelength, and a value for a range is a mean over photon energy.", "The lowest plasmon is taken as the first energy at which ε₁ rises through zero with an ε₂ under 2, or under 5 if that zero is sharp. The strongest peak of energy loss can lie far higher. Over 8 eV ε₁ often grazes zero, so the plasmon can be many eV wide, and another zero could have counted. Its energy hasn't been tested against measurement."], "structure": {"cell": {"a": 4.053, "b": 11.71, "c": 6.615}, "sites": [["Sc", "2a", 0, 0, 0], ["Sc", "4d", 0, 0.2091, 0.3799], ["Pt", "2a", 0, 0, 0.5795], ["Ga", "4e", 0.5, 0.1233, 0.7025], ["Al", "2b", 0.5, 0, 0.3482], ["Ge", "4e", 0.5, 0.1636, 0.0873]], "relaxed_in": "r²SCAN", "starting_structure": "a calculated one from the Open Quantum Materials Database"}, "values": {"unscreened_plasma_energy_of_free_electrons_eV": 3.13, "least_unscreened_plasma_energy_over_polarisations_eV": 2.78, "polarisation_of_plasmon_and_onset": "along b", "lowest_plasmon_eV": 15.67, "interband_onset_eV": null, "reflectance_percent": {"450 nm": 51, "550 nm": 52, "633 nm": 50, "650 nm": 49}, "permittivity_at_633_nm": {"ε1": 12, "ε2": 21}, "interband_ε2": {"0.5 eV": 30, "0.75 eV": 17, "1 eV": 19, "1.25 eV": 22, "1.5 eV": 20, "2 eV": 21, "3 eV": 18, "5 eV": 9.5}, "colour_CIELAB": {"L*": 77, "a*": -2, "b*": 0, "C*": 2}, "sunlight_absorbed_by_an_opaque_piece_percent": 49, "daylight_through_a_10_nm_film_percent": 19, "width_of_hyperbolic_range_eV": 0.0, "absorption_of_a_small_sphere_in_water_um2_per_um3": {"400 to 700 nm": 10, "700 to 1350 nm": 4.3}, "mean_interband_ε2_from_800_to_2500_nm": 21}, "ground_state": {"method": "r²SCAN", "program": "dft", "energy_above_hull_meV_per_atom": 10, "magnetic_order": "none"}, "notes_on_the_results": {"notes": ["The free electrons' plasma energy is 3.13 eV (2.8 along a, 3.4 along b and 3.2 along c). The plasmon is given for light polarised along b, where the crystal conducts best. That polarisation's ε₁ first rises through zero at 0.82 eV, but with an ε₂ of 23 that is too damped to count as a plasmon. The lowest zero that is sharp, or has little loss, is the plasmon at 15.67 eV.", "Up to 8 eV, the mean ε₂ of the transitions between bands has a local peak of 23 at 2.3 eV. For light polarised along b, the ε₂ of the transitions between bands is already over 1 at 0.3 eV, the lowest energy that is looked at, so no onset is given. A clear window, in which it stays under 1 just above the plasmon, is looked for only where the plasmon lies under 5 eV.", "At 633 nm, depending on the polarisation, it reflects 50% along a, 51% along b and 48% along c, a contrast of 2 points by the unrounded values.", "The absorption of a small sphere of it in water has no strong, clear peak between 0.5 and 5 eV, but rises to 56 μm² per μm³ by 5 eV. The sphere's plasmon needs ε₁ near −3.5 and a small ε₂.", "From 3.55 eV to 4.00 eV, ε₁ is negative for one polarisation and positive for another, and that is the widest of several such stretches. But to count as hyperbolic it has to be larger in size than ε₂ in both, and no such range is 0.05 eV wide. Within that stretch it comes nearest at 3.65 eV, where ε is 1.8 + 17i along a, −1.9 + 21i along b and −2.1 + 20i along c."]}, "run_times": {"this_property": ["r²SCAN single point with independent-particle optics (9 atoms, 420 k-points, 210-point k-mesh for the optics, 123 bands, k·p interpolation between the k-points): 1.7 min on 4 vCPUs (AMD EPYC)."]}}